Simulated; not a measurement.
{"formula": "CuSbSe2", "space_group": "Pm", "property": "orbital make-up of the electronic states", "method": {"name": "r²SCAN+rVV10, with Löwdin's projections of the states", "program": "our DFT code", "known_error": "In our tests on 61 crystals, our DFT code and VASP agreed within 0.05 eV on a centre and 1 point on a share nine times in ten, but another choice of orbitals often changes a share by 10 to 60% of itself, and typically moves a centre by 0.1 eV, or by 0.3 for an early metal's d and 0.7 for a metal's p."}, "notes": ["Our DFT code projects the states on free atoms' orbitals, made orthogonal by Löwdin's method, and our own script averages over energy, so counts and shares are approximate.", "A shell's centre is the mean energy of the middle 80% of its filled states, over all its element's atoms, and its marks are the means around their 10% and 90% points. Its count includes its share of the bonds, so a formally empty shell has one too.", "Energies are from the Fermi level, and states are counted down to −12 eV, or −17 for Sb 5s, Sb 5p and Se 4p. A shell may have gaps between its marks, so its centre is a mean and needn't be a level. Weight in a distant band can pull a mark far out, and the centre too.", "Densities of states are of both spins, and are converged to about 5%, except beside narrow peaks and in dips. Those at the Fermi level are averaged over about 0.1 eV, so beside a steep edge they take in its tail.", "The rest of the states lies in shells that aren't named, such as most elements' outer s, or in no orbital, as between the atoms. Most metals' empty p shells aren't projected on, so their neighbours' counts and shares take in part of that weight.", "These states are calculated without spin–orbit coupling, which would split Sb 5p and Se 4p.", "The remaining notes are on the crystal's structure and ground state.", "r²SCAN+rVV10 puts Cu's and Ag's filled d levels too high, so such a compound's gap is typically 0.6 to 1.1 eV too narrow, and can close."], "caution": "The crystal's structure or ground state is in some doubt; see the notes after the results.", "values": {"filled_shells": {"Cu 3d": {"electrons_per_atom": 9.8, "centre_eV": -1.89, "lower_mark_eV": -3.5, "upper_mark_eV": -0.9}, "Sb 5s": {"electrons_per_atom": 1.8, "centre_eV": -9.13, "lower_mark_eV": -13.8, "upper_mark_eV": -2.7}, "Sb 5p": {"electrons_per_atom": 2.6, "centre_eV": null, "lower_mark_eV": null, "upper_mark_eV": -1.2}, "Se 4p": {"electrons_per_atom": 4.6, "centre_eV": -3.45, "lower_mark_eV": -6.2, "upper_mark_eV": -0.9}}, "states_at_the_fermi_level_per_eV_per_atom": 0.025, "mean_states_per_eV_per_atom_in_ranges_from_the_fermi_level": {"−1.5 to 0 eV": 0.87, "−0.3 to 0 eV": 0.23, "0 to 0.3 eV": 0.022, "0 to 1.5 eV": 0.2}, "shares_at_the_fermi_level_percent": {"Se 4p": 47, "Cu 3d": 41, "Sb 5p": 7, "the rest": 4}, "states_at_the_fermi_level_per_eV_per_atom_of_its_element": {"Cu 3d": 0.041, "Sb 5s": 0.0, "Sb 5p": 0.007, "Se 4p": 0.024}}, "structure": {"cell": {"a": 4.221, "b": 4.059, "c": 5.933, "beta": 99.76}, "sites": [["Cu", "1a", 0, 0, 0], ["Sb", "1b", 0.3114, 0.5, 0.5422], ["Se", "1a", 0.7413, 0, 0.6155], ["Se", "1b", 0.2593, 0.5, 0.1094]], "relaxed_in": "r²SCAN+rVV10", "starting_structure": "a calculated one from the Alexandria database"}, "ground_state": {"method": "r²SCAN+rVV10", "program": "our DFT code", "energy_above_hull_meV_per_atom": 90, "magnetic_order": "none"}, "notes_on_the_results": {"notes": ["Part of Sb 5p lies far down, among the s bands, which pull its lower mark down to −11.1 eV, and can pull its centre too, which comes out at −4.33 eV, so neither is given as a value.", "Within 1.5 eV of the Fermi level the density of states, per eV and atom and averaged over about 0.1 eV, is highest (1.73) at −1.30 eV. It stays above half of that from −2.08 to −0.93 eV, which reaches beyond those 1.5 eV. Within 1.5 eV of the Fermi level it is lowest (0.013) at +0.10 eV.", "The remaining notes are on the crystal's structure and ground state.", "The crystal lies 90 meV per atom above another structure of this formula, one from the Materials Project in space group Pnma."]}, "run_times": {"this_property": ["Our DFT code, r²SCAN+rVV10 single point with density of states (4 atoms, 486 k-points, 2,816-point k-mesh for the density of states): 29 s on 16 vCPUs (AMD EPYC)."]}}